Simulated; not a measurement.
{"formula": "LaRhCN", "space_group": "P4/nmm", "property": "plasma frequency and Fermi velocity", "method": {"name": "r²SCAN", "program": "The DFT code and BoltzTraP2 26.3.1", "known_error": "In our tests on 28 metals, its plasma frequencies missed the measured ones by 13% in the median and were mostly too high, most of all in the magnets Fe and FeSn, at 1.7 and 2.6 times the measured."}, "notes": ["BoltzTraP2 interpolated the bands from 175 irreducible k-points. The sums over the Fermi surface are at 300 K, without spin–orbit coupling. The plasma frequency is Drude's, unscreened. All electrons are taken to have one mean free path λ, which isn't calculated. Correlations that make electrons heavier are left out."], "values": {"plasma_frequency_eV": 4.32, "rms_fermi_velocity_1e5_m_per_s": 5.67, "resistivity_times_mean_free_path_1e-16_ohm_m2": 15.6, "lowest_plasma_frequency_eV": 4.26, "highest_plasma_frequency_eV": 4.34, "resistivity_times_mean_free_path_along_best_axis_1e-16_ohm_m2": 15.3, "resistivity_times_mean_free_path_along_worst_axis_1e-16_ohm_m2": 16.4}, "structure": {"origin_choice": 2, "cell": {"a": 3.791, "c": 7.575}, "sites": [["La", "2c", 0.25, 0.25, 0.3249], ["Rh", "2a", 0.75, 0.25, 0], ["C", "2c", 0.25, 0.25, 0.8433], ["N", "2c", 0.25, 0.25, 0.663]], "relaxed_in": "r²SCAN", "starting_structure": "a calculated one from the Alexandria database"}, "ground_state": {"method": "r²SCAN", "program": "dft", "energy_above_hull_meV_per_atom": 63, "magnetic_order": "none"}, "notes_on_the_results": {"notes": ["The plasma frequency is 4.34 eV in the ab plane and 4.26 along c, with a root mean square of 4.32. On their own k-mesh, these sums have 0.30 states per eV and atom at the Fermi level.", "The resistivity times λ is 15.3 × 10⁻¹⁶ Ω m² in the ab plane and 16.4 along c, with a harmonic mean of 15.6."]}, "run_times": {"this_property": ["r²SCAN single point with band energies, 2 runs (8 atoms, 432 k-points): 11 s (bands at 75 k-points) and 17 s (bands at 175 k-points) on 4 vCPUs (Intel Xeon).", "r²SCAN single point with band energies (8 atoms, 432 k-points, bands at 320 k-points): 10 s on 16 vCPUs (AMD EPYC).", "BoltzTraP2, band interpolation and Boltzmann transport, 2 runs (8 atoms, 3 bands): 4 s (75 irreducible k-points) and 4 s (175 irreducible k-points) on 4 vCPUs (AMD EPYC).", "Together these used 5.1 vCPU-minutes."]}}